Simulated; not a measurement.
{"formula": "Nd2ONBr", "space_group": "P3m1", "property": "relaxed structure and formation energy", "method": {"name": "r²SCAN", "program": "our DFT code", "known_error": "On compounds of trivalent lanthanides with 4f in the core in our tests, it missed measured volumes by 1.5% and five formation enthalpies by 0.1 eV per atom on average. Its competing phases and elements may have used any of our builds. Put on one zero, their energies agreed within 0.13 meV per atom in nine of ten, but about one magnetic run in fifty ended in another state."}, "notes": ["A learned potential took the relaxation's first steps, and DFT finished it. No distortion of lower symmetry was looked for, except any that an order of spins or orbitals brings, so the crystal may be unstable against one.", "The hull is built from a list of measured and predicted phases of these elements, in the same method. Most of those were relaxed by a learned potential and then loosely by DFT, which in a few left the potential's cell as it was.", "A label such as Nd1 counts that element's sites, in the structure's order.", "Our list of phases has no other structure of this formula, so none was compared.", "Nd is calculated as trivalent, with its 4f electrons held in the core, so their moment and levels are left out. Its PAW file is pslibrary's, regenerated with an added f projector that was set by agreement with VASP.", "Holding 4f in the core leaves false steps in formation energy from one lanthanide to the next. In our tests against measurement, and relative to La₂O₃, the sesquioxides in plain r²SCAN are bound too weakly by 0.4 eV for each Pr, 0.25 for Nd and 0.1 for Sm, and too strongly by up to 0.1 for Tb to Er and 0.2 for Tm. Gd's and Lu's, with 4f in the valence, are 0.15 and 0.2 too weak on that scale. The steps are smaller in alloys. The energy above the hull mostly cancels these steps. A frozen 4f shell overstates the lanthanides' contraction. In our r²SCAN tests against measured cells, insulators' volumes were typically 2% too large with Pr or Nd and 1 to 2% too small with Dy to Tm, against 0.5% too large with Y, La or Lu.", "The gap in r²SCAN is usually too narrow, but the 4f levels that are left out, above all Pr's and Tb's, can really lie inside a wide gap, and make the real one narrower still."], "values": {"formation_energy_eV_per_atom": -2.549, "energy_above_hull_meV_per_atom": 0, "band_gap_eV": 2.67, "gap_is_direct": false, "least_direct_gap_eV": 2.76, "density_g_per_cm3": 6.31, "volume_Å3_per_atom": 20.96, "magnetic_order_without_4f_moments": "none", "dimensions_of_bonding": 3, "is_polar": true, "nearest_neighbours_Å": {"Nd–N": 2.28, "Nd–O": 2.34, "Nd–Br": 3.27}, "neighbours": {"Nd1": "3 N at 2.37 Å, 1 O at 2.45 Å and 3 Br at 3.34 Å", "Nd2": "1 N at 2.28 Å, 3 O at 2.34 Å and 3 Br at 3.27 Å", "O": "4 Nd (3 at 2.34 and 1 at 2.45 Å)", "N": "4 Nd (1 at 2.28 and 3 at 2.37 Å)", "Br": "6 Nd (3 at 3.27 and 3 at 3.34 Å)"}, "shortest_distances_of_other_pairs_Å": {"Nd–Nd": 3.62}, "lowest_mixture_of_other_formulas": [{"formula": "NdOBr", "space_group": "P4/nmm", "share_of_atoms": 0.6, "formation_energy_eV_per_atom": -3.17, "structure_is_from": "the Materials Project"}, {"formula": "NdN", "space_group": "Fm-3m", "share_of_atoms": 0.4, "formation_energy_eV_per_atom": -1.59, "structure_is_from": "the Materials Project"}], "energy_above_that_mixture_meV_per_atom": -11}, "structure": {"cell": {"a": 4.02, "c": 7.487}, "sites": [["Nd", "1a", 0, 0, 0], ["Nd", "1b", "1/3", "2/3", 0.3718], ["O", "1a", 0, 0, 0.3275], ["N", "1b", "1/3", "2/3", 0.0671], ["Br", "1c", "2/3", "1/3", 0.6791]], "relaxed_in": "r²SCAN", "before_relaxation": {"source": "a calculated one from the Alexandria database", "space_group": "P3m1", "cell": {"a": 4.033, "c": 7.546}, "sites": [["Nd", "1a", 0, 0, 0], ["Nd", "1b", "1/3", "2/3", 0.3693], ["O", "1a", 0, 0, 0.325], ["N", "1b", "1/3", "2/3", 0.0662], ["Br", "1c", "2/3", "1/3", 0.6774]]}}, "notes_on_the_results": {"notes": ["Through its 1 O, 3 N and 3 Br, Nd1 shares edges with 12 Nd, and corners with 3 Nd. Through its 3 O, 1 N and 3 Br, Nd2 shares edges with 12 Nd, and corners with 3 Nd.", "The formation energy is relative to double hcp Nd, O₂ molecules, N₂ molecules and solid Br₂.", "The relaxed crystal is itself among the listed phases, one from Alexandria.", "No moments survive from a start with parallel spins.", "The band gap is indirect, from a point near k = (0.27, 0.27, 0.5) to K. The least direct gap lies at K. Here k is in the reciprocal axes of the conventional cell."]}, "run_times": {"relaxation_and_ground_state": ["The learned potential PET-OMat, first guess at the structure, which DFT may not use (5 atoms): 9 s on 4 vCPUs (AMD EPYC).", "Our DFT code, r²SCAN single point, 2 runs (5 atoms): 11 s (108 k-points, spin-polarised) and 12 s (405 k-points) on 4 vCPUs (Intel Xeon).", "Our DFT code, r²SCAN relaxation (5 atoms, 108 k-points, 6 steps): 11 s on 4 vCPUs (Intel Xeon).", "Our DFT code, r²SCAN single point with band energies, 2 runs (5 atoms, 108 k-points): 9 s (bands at 11 k-points) and 16 s (bands at 71 k-points) on 4 vCPUs (Intel Xeon).", "Together these used 4.5 vCPU-minutes."]}}